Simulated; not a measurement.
{"formula": "NaLi3Pa4O12", "space_group": "Im-3", "property": "Bader charges", "method": {"name": "r²SCAN, with Bader's analysis of the density", "program": "our DFT code", "known_error": "In our tests on over 100 crystals, our DFT code's and VASP's mean charges of an element differed by 0.01 e in the median, and by about 0.3 e at most, in perchlorates, where our DFT code's match a calculation with all the electrons."}, "notes": ["A Bader charge is not an oxidation state: in a salt it's usually smaller, and in an alloy it also counts how the atoms share the space.", "Our own script averages the atoms' charges, and gives any maximum of the density on a bond between two like atoms of a non-metal or metalloid to those atoms.", "The values leave out spin–orbit coupling.", "The remaining notes are on the crystal's structure and ground state.", "Few compounds of Pa have been made, so a missing competing phase is likelier than usual.", "Where empty 5f levels set the gap, that in r²SCAN can be far narrower than a hybrid functional's, and we haven't tested it against measurement.", "With spin–orbit coupling a gap in r²SCAN is usually too narrow, so it needn't be nearer the real one than the gap without."], "structure": {"cell": {"a": 8.164}, "sites": [["Na", "2a", 0, 0, 0], ["Li", "6b", 0, 0.5, 0.5], ["Pa", "8c", 0.25, 0.25, 0.25], ["O", "24g", 0, 0.1761, 0.307]], "relaxed_in": "r²SCAN", "starting_structure": "a calculated one from the Alexandria database"}, "values": {"mean_charges_e": {"Na": 0.9, "Li": 0.92, "Pa": 2.97, "O": -1.29}, "mean_basin_volumes_Å3": {"Na": 9.3, "Li": 3.7, "Pa": 15.8, "O": 15.7}}, "ground_state": {"method": "r²SCAN", "program": "our DFT code", "energy_above_hull_meV_per_atom": 79, "magnetic_order": "none"}, "run_times": {"this_property": ["Our DFT code, r²SCAN single point with Bader charges (20 atoms, 6×6×6 k-mesh): 31 s on 4 vCPUs (Intel Xeon)."]}}